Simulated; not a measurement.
{"title": "Solution and diffusion of B in amorphous Ta₃₆Si₁₄N₅₀", "host": "amorphous Ta₃₆Si₁₄N₅₀", "guest": "B", "method": "Plane-wave PAW DFT in VASP 6.6.1, as means over periodic cells of 100 to 120 atoms that learned potentials quenched. The learned potential PET-MAD-S 1.6 mapped the guest's sites and hops. r²SCAN chose among them, and relaxed the lowest site and the highest saddle. PBEsol and RPBE are single points on those structures, scaled to their own volumes of the host, and may themselves prefer others. The searches, relaxations and vibrations used 400 eV, the k-point (¼, ¼, ¼), Gaussian smearing of 0.15 eV and, for most elements, cheaper PAW files. The final single points used 500 eV, a shifted 2×2×2 mesh and smearing of 0.1 eV, extrapolated to none, with the files B_GW, N_GW_new, Si, Ta_pv. Atoms were moved without spin. r²SCAN's final run was repeated from starting moments for the glass alone, and for another structure if that or a rough test of its own gained over 0.01 eV. The lower counts, and the other methods have no spin. r²SCAN favours moments, so a few μB in a cell needn't mean that the real glass is magnetic. The potential's own forces on the glass alone were subtracted from it, and we added weak springs against the glass's rearrangements, which it puts too low. Sites and tops were ranked by DFT's single points, less the potential's estimate of their further relaxation, and it also chose the steps of DFT's relaxations. The highest saddle was converged on DFT's forces, has a negative curvature along its mode, and was relaxed to both sides. The energies of the other sites and tops are r²SCAN's single points at structures that the potential relaxed, and so are too high, and can lie over the converged saddle. The chain's neighbours and jumps are all the potential's, and its sample of places is spread evenly over the potential's ranking.", "lab_check": "This sort of case hasn't been checked against measurements. For H in metallic glasses, the same calculation mostly gave barriers that were too high, by 30 to 80%, and too low a D.", "known_errors": "Six cells with H, O or F were repeated in r²SCAN in four ways: on a 3×3×3 mesh, at 600 eV with more exact PAW files, relaxed on the final settings, and in a second program (our DFT code). The activation energy of diffusion moved by at most 0.08 eV or 6%, and the solution energy by at most 0.03 eV or 14% for H, and 0.11 eV or 3% for O and F. The search can err by more. A harder map, from another seed, changed neither energy in three cells with H. In six with O or F it left the solution energy alone, and changed the activation energy by −7 to +3%, or once by −13% through a fall of the glass's own. In three with Cl it moved the solution energy by −0.9 to +0.2 eV (up to 70%), and the activation energy by −8 to +39%. Relaxing four more sites in DFT gave a lower total energy in 2 of 12 cells with O or F, by 8 and 24% of the activation energy, perhaps through falls of the glass's own. No other guest had these tests. They came before a further search, with the guest in each host atom's place, which a cell names if it had it. Between the cells of one glass, the activation energy of diffusion has a standard deviation of about 15%. The solution energy's is 0.06 eV for H in alloys and 0.2 eV in nitrides and carbides (of a typical 0.4 eV), 0.2 to 0.3 eV for N, O and F (about 10%), 0.3 to 0.4 eV for B, C and Cl (35 to 50%), and 0.2, 0.45 and 0.7 eV for He, S and Ar (about 20%). Br's is 0.7 eV, as large as its typical value. A smaller difference between two hosts may be chance.", "the_host": {"cells": "3 periodic cells with no surface, chosen from four or five for a low energy and no strong Bragg peak, though so small a cell can be partly ordered or demixed. Learned potentials quenched them from the melt (NEP89, under 1 GPa, at about 500 K/ps; PET-MAD-S 1.6 at about 200 K/ps), with springs to keep hot anions from pairing. The learned PET-MAD-S 1.6 annealed each briefly and kept whichever of 320 or more local disturbances, swaps of unlike atoms among them, lowered it, and r²SCAN relaxed it to about zero stress, in our DFT code, which also gave its density and modulus. Such a glass can still settle further, and a deposited film can be more porous, less pure or crystalline.", "atoms_in_a_cell": {"N": 56, "Si": 16, "Ta": 40}, "density_g_cm3": 10.23, "rough_bulk_modulus_GPa": 190.0, "N_within_2.2_Å_of_a_Si_by_cell": [2.3, 2.4, 2.4]}, "definitions": "The guest is one added, neutral atom in a cell of fixed size. No atom is taken out, so a slow reaction with the film could end lower. Its solution energy is that of the lowest site found, over the glass and one atom's share of α-rhombohedral B, in the same method. The activation energy of permeation is that of the highest saddle on the lowest chain of hops found that repeats without end, in whichever direction is easiest, from the same zero, and can be negative. That of diffusion is the difference of the two. Both are for a dilute guest that has found the lowest site, with no pores, surfaces or other guests, and none of the three includes vibrations. A chain restores the glass once in each period, so any easier way that leaves it changed, as by trading places with its atoms, is missed. Sites at which the potential shows that the glass has had a fall of its own aren't used. Where DFT still finds that the glass's moves at the site or the saddle lower it without the guest, that energy counts from the lower glass. The guest's own damage can hide such a fall, and none is taken out of the total energies of the chain and the other places. Vibrations are the guest's own, harmonic, with the host held, and at the saddle the two highest count. All three can be real there, since the unstable mode also moves the host. A zero-point term is to be added to its energy. D can be off by several orders of magnitude, and by most when cold. It's the chain's mean squared jump times the quantum harmonic rate from the lowest site over the highest saddle, with no tunnelling, no other sites filled and no other saddles. Its mean over the cells is geometric. A partial volume comes from the rise in pressure and the host's rough bulk modulus, and so does the estimated change at a relaxed volume, which isn't included in any value. Neighbours are at most 15% farther than the nearest atom, or 28% once each distance is divided by the sum of the two covalent radii. atoms_near gives the x, y and z from the guest, in Å, of the atoms within 3.4 Å. Charges are Bader's.", "means_over_the_cells": {"solution_energy_eV": {"r²SCAN": -0.41, "PBEsol": -0.52, "RPBE": -0.37}, "activation_energy_of_permeation_eV": {"r²SCAN": 2.35, "PBEsol": 1.98, "RPBE": 2.18}, "activation_energy_of_diffusion_eV": {"r²SCAN": 2.76, "PBEsol": 2.5, "RPBE": 2.55}, "zero-point_terms_eV": {"r²SCAN": {"activation_energy_of_diffusion": -0.03}}, "log10_of_D_in_m²_per_s": {"25 °C": {"r²SCAN": -53.1, "PBEsol": -48.7, "RPBE": -49.6, "spread": 4.4}, "100 °C": {"r²SCAN": -43.8, "PBEsol": -40.3, "RPBE": -41.0, "spread": 3.5}, "400 °C": {"r²SCAN": -27.2, "PBEsol": -25.3, "RPBE": -25.7, "spread": 1.9}}}, "methods_agree_on_the_sign_of": {"solution_energy": true, "activation_energy_of_permeation": true}, "methods'_spread_as_a_%_of_the_activation_energy_of_diffusion": 9, "by_cell": {"cell 1": {"search": "On the potential, 220 starts, 100 shakes of the lower sites and 565 rough paths gave sites at 155 places over 1 Å apart, and 55 saddles. No saddles were found to join 13 of the paths that were refined, which count by their highest points. In its further search for the lowest site, 1451 starts had the guest in a host atom's place, and that atom in a hole beside it.", "solution_energy_eV": {"r²SCAN": -0.12, "PBEsol": -0.11, "RPBE": 0.06}, "activation_energy_of_permeation_eV": {"r²SCAN": 2.06, "PBEsol": 1.86, "RPBE": 1.92}, "activation_energy_of_diffusion_eV": {"r²SCAN": 2.18, "PBEsol": 1.97, "RPBE": 1.86}, "r²SCAN": {"lowest_site": {"neighbours_Å": "Si 2.05, Si 2.15, Ta 2.29, Ta 2.44, Ta 2.59, Ta 2.63, Ta 2.69, Ta 2.92", "charge_e": -1.58, "cell's_moment_μB": {"with_the_guest": 0.0, "glass_alone": 0.0}, "wavenumbers_per_cm": "369, 494, 648", "partial_volume_Å³": -2.3, "estimated_change_at_a_relaxed_volume_eV": 0.01, "host's_largest_move_Å": "Si 0.81", "without_the_guest": "the glass relaxes back", "atoms_near": "Si -0.94 0.57 1.73; Si 1.02 -1.89 -0.15; Ta -1.13 -1.25 -1.54; Ta 1.67 0.02 1.77; Ta 1.98 0.11 -1.65; Ta -1.10 -2.01 1.29; Ta -0.11 2.66 0.33; N 1.22 2.12 -1.33; N -2.18 0.54 -1.84; Ta -0.46 1.63 -2.37; N 0.71 -1.65 -2.44; N 3.12 0.54 0.12; N 1.66 2.42 1.52"}, "highest_saddle": {"neighbours_Å": "N 1.87, Si 1.96, Ta 2.07, Ta 2.11, Ta 2.19", "charge_e": -1.09, "cell's_moment_μB": {"with_the_guest": 0.0, "glass_alone": 0.0}, "wavenumbers_per_cm": "319i, 773, 874", "partial_volume_Å³": 9.5, "estimated_change_at_a_relaxed_volume_eV": -0.11, "host's_largest_move_Å": "Ta 0.57", "without_the_guest": "the glass relaxes back", "atoms_near": "N -0.14 1.85 -0.23; Si -0.67 -0.76 1.68; Ta -1.80 0.40 -0.93; Ta 1.76 0.71 0.92; Ta 0.95 0.50 -1.91; Si 0.32 -2.08 -1.15; N 2.86 0.25 -0.88; Ta -2.12 -2.34 0.22; N -1.13 0.69 -2.88; N 0.83 1.25 2.82"}, "total_energies_over_the_lowest_site's_on_the_searches'_settings_eV": {"an_even_sample_of_the_places": [["1 Si, 3 Ta", 0.98], ["1 N, 1 Si, 4 Ta", 1.29], ["1 N, 3 Ta", 1.43], ["2 N, 3 Ta", 2.22], ["1 N, 1 Si, 3 Ta", 2.08], ["3 N, 1 Si, 2 Ta", 2.33], ["2 N, 2 Ta", 2.6], ["1 N, 3 Ta", 2.67], ["1 N, 4 Ta", 3.13], ["3 N, 3 Ta", 4.04]], "one_period_of_the_chain": [{"from": "2 Si, 6 Ta", "site_eV": 0.71, "jump_Å": 2.0, "through": "1 N, 1 Si, 3 Ta", "converged_saddle_eV": 2.32}, {"from": "1 N, 3 Ta", "site_eV": 1.43, "jump_Å": 1.6, "through": "1 N, 3 Ta", "top_eV": 2.3}, {"from": "2 N, 3 Ta", "site_eV": 1.47, "jump_Å": 0.8, "through": "2 N, 2 Ta", "top_eV": 1.58}, {"from": "3 N, 3 Ta", "site_eV": 1.42, "jump_Å": 1.0, "through": "3 N, 4 Ta", "top_eV": 1.46}, {"from": "3 N, 4 Ta", "site_eV": 1.21, "jump_Å": 0.6, "through": "2 N, 3 Ta", "top_eV": 1.88}, {"from": "2 N, 2 Ta", "site_eV": 1.34, "jump_Å": 0.9, "through": "2 N, 3 Ta", "top_eV": 1.58}, {"from": "3 N, 2 Ta", "site_eV": 0.93, "jump_Å": 0.9, "through": "2 N, 4 Ta", "top_eV": 2.03}, {"from": "2 N, 4 Ta", "site_eV": 1.2, "jump_Å": 1.5, "through": "2 N, 1 Si, 2 Ta", "top_eV": 1.56}, {"from": "3 N, 2 Si, 2 Ta", "site_eV": 1.39, "jump_Å": 1.5, "through": "2 N, 1 Si, 2 Ta", "rough_path's_top_eV": 1.53}, {"from": "1 N, 3 Ta", "site_eV": 0.99, "jump_Å": 0.6, "through": "1 N, 4 Ta", "top_eV": 1.5}, {"from": "1 N, 4 Ta", "site_eV": 1.41, "jump_Å": 3.3, "through": "2 N, 3 Ta", "rough_path's_top_eV": 2.13}, {"from": "3 N, 3 Ta", "site_eV": 0.88, "jump_Å": 1.3, "through": "2 N, 3 Ta", "top_eV": 1.83}, {"from": "3 N, 3 Ta", "site_eV": 1.56, "jump_Å": 2.5, "through": "2 N, 3 Ta", "rough_path's_top_eV": 1.86}, {"from": "2 N, 1 Si, 4 Ta", "site_eV": 1.04, "jump_Å": 0.7, "through": "1 N, 1 Si, 4 Ta", "top_eV": 1.4}, {"from": "1 N, 1 Si, 3 Ta", "site_eV": 1.28, "jump_Å": 1.6, "through": "1 Si, 3 Ta", "top_eV": 2.03}, {"from": "1 Si, 5 Ta", "site_eV": 0.43, "jump_Å": 0.4, "through": "1 Si, 4 Ta", "top_eV": 1.46}, {"from": "1 Si, 4 Ta", "site_eV": 0.65, "jump_Å": 1.8, "through": "1 Si, 5 Ta", "top_eV": 1.31}, {"from": "1 Si, 3 Ta", "site_eV": 1.06, "jump_Å": 1.4, "through": "1 N, 1 Si, 3 Ta", "top_eV": 1.29}, {"from": "2 Si, 4 Ta", "site_eV": 1.12, "jump_Å": 2.6, "through": "1 N, 1 Si, 4 Ta", "top_eV": 1.99}, {"from": "1 N, 2 Si, 4 Ta", "site_eV": 1.01, "jump_Å": 1.3, "through": "2 Si, 4 Ta", "rough_path's_top_eV": 1.34}, {"from": "2 Si, 4 Ta", "site_eV": 1.02, "jump_Å": 0.0, "through": "2 Si, 4 Ta", "top_eV": 1.24}, {"from": "2 Si, 4 Ta", "site_eV": 0.68, "jump_Å": 1.8, "through": "3 Si, 3 Ta", "top_eV": 1.31}]}}}, "cell 2": {"search": "On the potential, 220 starts, 100 shakes of the lower sites and 821 rough paths gave sites at 150 places over 1 Å apart, and 106 saddles. No saddles were found to join 29 of the paths that were refined, which count by their highest points. Of its 268 minima, 5 weren't used, as the glass there had made a move that, on the potential, also lowers it without the guest. In its further search for the lowest site, 1438 starts had the guest in a host atom's place, and that atom in a hole beside it.", "solution_energy_eV": {"PBEsol": -0.55, "RPBE": -0.64}, "activation_energy_of_permeation_eV": {"r²SCAN": 2.93, "PBEsol": 2.36, "RPBE": 2.71}, "activation_energy_of_diffusion_eV": {"r²SCAN": 3.52, "PBEsol": 2.9, "RPBE": 3.35}, "r²SCAN": {"lowest_site": {"neighbours_Å": "Ta 2.15, Ta 2.16, Ta 2.17, Ta 2.17, Ta 2.21, Ta 2.22", "charge_e": -1.78, "cell's_moment_μB": {"with_the_guest": 0.0, "glass_alone": 0.0}, "wavenumbers_per_cm": "714, 751, 786", "partial_volume_Å³": 10.3, "estimated_change_at_a_relaxed_volume_eV": -0.1, "host's_largest_move_Å": "N 2.89", "without_the_guest": "the glass relaxes to another state, at +0.12 eV on the searches' settings, and with only some of those moves to one at -0.80", "atoms_near": "Ta 1.39 -0.43 -1.58; Ta -1.62 0.74 -1.22; Ta -1.36 0.52 1.61; Ta -0.89 -1.98 0.11; Ta 1.49 -0.64 1.50; Ta 0.94 2.00 0.26; N 1.55 1.70 -1.81; N -0.10 -0.35 3.05; N 0.48 -2.53 1.67; N 1.78 1.32 2.20; N -0.74 2.56 1.71; N -2.30 -1.42 1.67; N -2.99 1.31 0.36"}, "highest_saddle": {"neighbours_Å": "N 1.54, N 1.57, Si 2.08, Ta 2.34, Ta 2.34, Ta 2.79", "charge_e": 0.57, "cell's_moment_μB": {"with_the_guest": 0.0, "glass_alone": 0.0}, "wavenumbers_per_cm": "164, 617, 707", "partial_volume_Å³": 1.6, "estimated_change_at_a_relaxed_volume_eV": -0.01, "host's_largest_move_Å": "Si 0.80", "without_the_guest": "the glass relaxes to another state, at -0.40 eV on the searches' settings", "atoms_near": "N 1.33 -0.78 0.12; N -0.12 1.33 0.83; Si -0.43 1.73 -1.07; Ta -0.08 -2.25 0.64; Ta 1.11 0.10 2.06; N -2.05 1.11 -1.32; N -1.55 -2.18 -0.69; Ta -2.73 -0.54 0.20; Ta 3.12 0.33 -0.09; N 0.11 1.75 -2.84; Ta 1.14 3.08 0.71; N -2.67 0.55 2.01"}, "total_energies_over_the_lowest_site's_on_the_searches'_settings_eV": {"an_even_sample_of_the_places": [["1 N, 1 Si, 4 Ta", 1.69], ["2 N, 5 Ta", 2.79], ["1 N, 1 Si, 5 Ta", 2.91], ["1 N, 1 Si, 4 Ta", 3.26], ["3 N, 1 Si, 2 Ta", 3.32], ["2 N, 5 Ta", 3.91], ["2 N, 1 Si, 2 Ta", 4.23], ["2 N, 1 Si, 4 Ta", 4.31], ["2 N, 1 Si, 3 Ta", 4.7], ["2 N, 4 Ta", 5.0]], "one_period_of_the_chain": [{"from": "2 N, 5 Ta", "site_eV": 2.51, "jump_Å": 2.2, "through": "2 N, 1 Si, 4 Ta", "converged_saddle_eV": 3.84}, {"from": "2 N, 1 Si, 3 Ta", "site_eV": 3.6, "jump_Å": 1.4, "through": "1 N, 1 Si, 2 Ta", "top_eV": 3.83}, {"from": "2 N, 1 Si, 3 Ta", "site_eV": 2.76, "jump_Å": 0.0, "saddle": "none on the potential"}, {"from": "2 N, 1 Si, 3 Ta", "site_eV": 2.55, "jump_Å": 2.1, "through": "2 N, 2 Ta", "rough_path's_top_eV": 3.4}, {"from": "2 N, 1 Si, 3 Ta", "site_eV": 2.3, "jump_Å": 0.0, "through": "2 N, 1 Si, 3 Ta", "top_eV": 2.55}, {"from": "2 N, 1 Si, 4 Ta", "site_eV": 2.41, "jump_Å": 0.8, "through": "1 N, 2 Si, 4 Ta", "top_eV": 2.53}, {"from": "1 N, 1 Si, 4 Ta", "site_eV": 2.1, "jump_Å": 1.1, "saddle": "none on the potential"}, {"from": "2 N, 1 Si, 3 Ta", "site_eV": 3.79, "jump_Å": 0.8, "through": "1 N, 1 Si, 4 Ta", "top_eV": 3.79}, {"from": "1 N, 1 Si, 4 Ta", "site_eV": 3.26, "jump_Å": 1.4, "through": "1 N, 1 Si, 3 Ta", "top_eV": 3.61}, {"from": "2 N, 3 Ta", "site_eV": 3.41, "jump_Å": 1.0, "through": "2 N, 6 Ta", "rough_path's_top_eV": 3.38}, {"from": "2 N, 5 Ta", "site_eV": 2.9, "jump_Å": 0.3, "through": "1 N, 5 Ta", "top_eV": 3.4}, {"from": "1 N, 1 Si, 5 Ta", "site_eV": 3.36, "jump_Å": 0.4, "saddle": "none on the potential"}, {"from": "1 N, 4 Ta", "site_eV": 3.29, "jump_Å": 1.3, "through": "1 N, 4 Ta", "top_eV": 3.38}, {"from": "1 N, 5 Ta", "site_eV": 2.9, "jump_Å": 0.9, "through": "1 N, 5 Ta", "top_eV": 3.52}, {"from": "5 Ta", "site_eV": 3.61, "jump_Å": 1.9, "through": "4 Ta", "converged_saddle_eV": 3.58}, {"from": "1 Si, 5 Ta", "site_eV": 2.73, "jump_Å": 1.7, "through": "1 N, 1 Si, 3 Ta", "top_eV": 4.08}, {"from": "1 N, 1 Si, 4 Ta", "site_eV": 3.46, "jump_Å": 0.0, "through": "1 N, 1 Si, 4 Ta", "top_eV": 3.4}, {"from": "1 N, 1 Si, 4 Ta", "site_eV": 3.05, "jump_Å": 0.3, "through": "1 N, 1 Si, 4 Ta", "top_eV": 3.01}, {"from": "1 N, 1 Si, 4 Ta", "site_eV": 2.64, "jump_Å": 2.1, "through": "2 N, 1 Si, 4 Ta", "rough_path's_top_eV": 3.79}, {"from": "1 N, 2 Si, 2 Ta", "site_eV": 2.55, "jump_Å": 1.4, "through": "1 N, 1 Si, 3 Ta", "top_eV": 3.21}, {"from": "1 N, 1 Si, 5 Ta", "site_eV": 2.91, "jump_Å": 0.6, "through": "1 N, 1 Si, 4 Ta", "top_eV": 3.81}, {"from": "2 N, 3 Ta", "site_eV": 3.49, "jump_Å": 1.5, "through": "2 N, 2 Ta", "top_eV": 3.98}, {"from": "3 N, 1 Si, 2 Ta", "site_eV": 3.32, "jump_Å": 0.1, "saddle": "none on the potential"}, {"from": "3 N, 1 Si, 2 Ta", "site_eV": 3.58, "jump_Å": 1.1, "through": "2 N, 1 Ta", "top_eV": 4.03}, {"from": "2 N, 1 Si, 3 Ta", "site_eV": 4.07, "jump_Å": 0.5, "through": "2 N, 1 Si, 4 Ta", "top_eV": 4.07}, {"from": "3 N, 1 Si, 4 Ta", "site_eV": 3.64, "jump_Å": 0.5, "through": "2 N, 1 Si, 4 Ta", "top_eV": 3.74}, {"from": "2 N, 1 Si, 4 Ta", "site_eV": 3.69, "jump_Å": 0.7, "through": "1 N, 1 Si, 4 Ta", "top_eV": 3.81}, {"from": "1 N, 3 Ta", "site_eV": 3.55, "jump_Å": 1.3, "through": "1 N, 3 Ta", "top_eV": 3.86}, {"from": "1 N, 4 Ta", "site_eV": 3.31, "jump_Å": 2.2, "through": "1 N, 3 Ta", "top_eV": 4.01}, {"from": "2 N, 5 Ta", "site_eV": 2.81, "jump_Å": 0.0, "through": "2 N, 5 Ta", "top_eV": 2.8}]}}}, "cell 3": {"search": "On the potential, 220 starts, 100 shakes of the lower sites and 805 rough paths gave sites at 151 places over 1 Å apart, and 108 saddles. No saddles were found to join 25 of the paths that were refined, which count by their highest points. In its further search for the lowest site, 1439 starts had the guest in a host atom's place, and that atom in a hole beside it.", "solution_energy_eV": {"r²SCAN": -0.51, "PBEsol": -0.9, "RPBE": -0.52}, "activation_energy_of_permeation_eV": {"r²SCAN": 2.07, "PBEsol": 1.73, "RPBE": 1.92}, "activation_energy_of_diffusion_eV": {"r²SCAN": 2.58, "PBEsol": 2.63, "RPBE": 2.44}, "r²SCAN": {"lowest_site": {"neighbours_Å": "N 1.44, N 1.52, N 1.53, Si 2.19, Ta 2.58, Ta 2.71, Ta 2.95", "charge_e": 2.06, "cell's_moment_μB": {"with_the_guest": 0.0, "glass_alone": 0.0}, "wavenumbers_per_cm": "437, 852, 999", "partial_volume_Å³": 4.1, "estimated_change_at_a_relaxed_volume_eV": -0.02, "host's_largest_move_Å": "N 0.48", "without_the_guest": "the glass relaxes back", "atoms_near": "N -0.69 -0.72 -1.04; N 0.85 -0.92 0.86; N 0.10 1.52 -0.04; Si -1.26 1.28 1.24; Ta 0.42 -2.47 -0.60; Si 0.13 -0.84 2.47; Ta -2.66 -0.42 -0.28; N -0.40 0.77 2.69; Si 1.62 2.27 0.57; Ta -0.62 1.68 -2.34; N -2.36 1.62 -1.28; N 2.96 1.21 0.02; Ta 3.07 -0.77 0.67; N 0.80 0.07 -3.15; N -1.07 -2.10 2.45"}, "highest_saddle": {"neighbours_Å": "N 1.42, Si 1.94, Si 2.14, Ta 2.51, Ta 2.96", "charge_e": 0.07, "cell's_moment_μB": {"with_the_guest": 0.0, "glass_alone": 0.0}, "wavenumbers_per_cm": "217, 438, 962", "partial_volume_Å³": 3.7, "estimated_change_at_a_relaxed_volume_eV": -0.02, "host's_largest_move_Å": "Si 0.41", "without_the_guest": "the glass relaxes back", "atoms_near": "N -0.08 -0.54 -1.32; Si -0.78 1.41 1.08; Si 1.38 -0.05 1.63; N -1.99 0.18 0.83; Ta 0.77 -2.38 -0.21; N -0.83 -2.44 1.17; N 2.51 -1.19 -0.65; Ta 1.87 -0.08 -2.30; Si -2.19 -1.36 1.65; Ta -1.14 0.89 -2.73; N 0.47 2.30 -2.03; Ta -1.39 -2.11 -2.23"}, "total_energies_over_the_lowest_site's_on_the_searches'_settings_eV": {"an_even_sample_of_the_places": [["2 N, 1 Si, 3 Ta", 1.21], ["2 N, 1 Si, 3 Ta", 1.5], ["1 N, 4 Ta", 2.49], ["2 N, 1 Si, 4 Ta", 2.62], ["2 N, 1 Si, 2 Ta", 1.95], ["3 N, 3 Ta", 2.9], ["3 N, 1 Si, 2 Ta", 2.55], ["2 N, 1 Si, 3 Ta", 3.18], ["3 N, 4 Ta", 2.99], ["2 N, 1 Si, 2 Ta", 4.04]], "one_period_of_the_chain": [{"from": "1 N, 2 Si, 2 Ta", "site_eV": 2.75, "jump_Å": 2.2, "through": "1 N, 2 Si, 2 Ta", "converged_saddle_eV": 2.8}, {"from": "3 N, 2 Ta", "site_eV": 1.38, "jump_Å": 1.5, "through": "2 N, 2 Ta", "rough_path's_top_eV": 2.74}, {"from": "2 N, 3 Ta", "site_eV": 2.56, "jump_Å": 0.7, "through": "2 N, 1 Si, 3 Ta", "top_eV": 2.65}, {"from": "3 N, 1 Si, 1 Ta", "site_eV": 2.45, "jump_Å": 1.0, "through": "2 N", "top_eV": 2.79}, {"from": "2 N", "site_eV": 2.39, "jump_Å": 0.8, "through": "2 N, 1 Ta", "top_eV": 2.37}, {"from": "3 N, 2 Ta", "site_eV": 1.57, "jump_Å": 0.1, "through": "3 N, 1 Si, 2 Ta", "top_eV": 1.91}, {"from": "3 N, 1 Si, 2 Ta", "site_eV": 1.78, "jump_Å": 1.1, "through": "3 N, 1 Si, 3 Ta", "top_eV": 2.12}, {"from": "3 N, 1 Si, 2 Ta", "site_eV": 0.5, "jump_Å": 1.6, "through": "2 N, 1 Si, 2 Ta", "top_eV": 1.95}, {"from": "3 N, 1 Si, 4 Ta", "site_eV": 1.78, "jump_Å": 1.3, "through": "2 N, 1 Ta", "top_eV": 2.89}, {"from": "2 N, 1 Ta", "site_eV": 2.7, "jump_Å": 0.7, "through": "2 N, 2 Ta", "top_eV": 2.77}, {"from": "2 N, 3 Ta", "site_eV": 2.69, "jump_Å": 1.3, "through": "1 N, 3 Ta", "top_eV": 2.78}, {"from": "2 N, 4 Ta", "site_eV": 2.42, "jump_Å": 0.7, "through": "2 N, 1 Si, 3 Ta", "top_eV": 2.55}, {"from": "3 N, 1 Si, 2 Ta", "site_eV": 1.62, "jump_Å": 1.1, "through": "2 N, 1 Si, 4 Ta", "top_eV": 2.27}, {"from": "2 N, 4 Ta", "site_eV": 1.68, "jump_Å": 0.8, "through": "2 N, 4 Ta", "top_eV": 2.18}, {"from": "3 N, 2 Ta", "site_eV": 2.07, "jump_Å": 0.8, "through": "2 N, 4 Ta", "top_eV": 2.43}, {"from": "2 N, 5 Ta", "site_eV": 2.24, "jump_Å": 1.0, "through": "1 N, 5 Ta", "top_eV": 2.41}, {"from": "1 N, 1 Si, 4 Ta", "site_eV": 1.85, "jump_Å": 0.8, "saddle": "none on the potential"}, {"from": "1 N, 1 Si, 2 Ta", "site_eV": 1.79, "jump_Å": 0.7, "saddle": "none on the potential"}, {"from": "1 N, 1 Si, 3 Ta", "site_eV": 1.96, "jump_Å": 1.6, "through": "1 N, 1 Si, 3 Ta", "top_eV": 1.94}, {"from": "2 N, 1 Si, 4 Ta", "site_eV": 0.9, "jump_Å": 1.4, "through": "1 N, 1 Si, 3 Ta", "top_eV": 2.46}, {"from": "2 N, 1 Si, 2 Ta", "site_eV": 1.27, "jump_Å": 0.2, "saddle": "none on the potential"}, {"from": "2 N, 1 Si, 2 Ta", "site_eV": 2.06, "jump_Å": 0.3, "through": "2 N, 1 Si, 2 Ta", "top_eV": 2.1}, {"from": "2 N, 2 Ta", "site_eV": 1.61, "jump_Å": 1.0, "through": "2 N, 2 Ta", "top_eV": 1.55}, {"from": "3 N, 2 Ta", "site_eV": 0.93, "jump_Å": 0.0, "through": "3 N, 2 Ta", "top_eV": 1.12}, {"from": "3 N, 2 Ta", "site_eV": 1.31, "jump_Å": 0.4, "through": "3 N, 1 Si, 2 Ta", "top_eV": 1.68}, {"from": "4 N, 2 Si, 2 Ta", "site_eV": 1.58, "jump_Å": 0.6, "through": "4 N, 1 Si, 2 Ta", "top_eV": 1.61}, {"from": "3 N, 1 Si, 1 Ta", "site_eV": 1.23, "jump_Å": 2.0, "through": "2 N, 3 Ta", "rough_path's_top_eV": 1.67}, {"from": "2 N, 1 Si, 3 Ta", "site_eV": 1.21, "jump_Å": 1.5, "through": "1 N, 1 Si, 2 Ta", "rough_path's_top_eV": 2.57}, {"from": "2 N, 1 Si, 2 Ta", "site_eV": 2.37, "jump_Å": 0.0, "saddle": "none on the potential"}, {"from": "2 N, 1 Si, 2 Ta", "site_eV": 2.52, "jump_Å": 1.0, "through": "1 N, 1 Si, 4 Ta", "top_eV": 2.94}, {"from": "1 N, 1 Si, 4 Ta", "site_eV": 2.6, "jump_Å": 0.5, "through": "1 N, 1 Si, 4 Ta", "top_eV": 2.97}, {"from": "2 N, 1 Si, 4 Ta", "site_eV": 2.69, "jump_Å": 1.0, "through": "1 N, 1 Si, 4 Ta", "top_eV": 2.92}]}}}}, "doubts": ["Some of these results are doubtful; see the notes after them."], "notes_on_the_results": {"doubts": ["In cell 2, some or all of the glass's moves at the lowest site lead, without the guest, to a state 0.80 eV lower in r²SCAN. That energy counts from the lower glass, and the values that rest on it are unsure by as much.", "In cell 2, some or all of the glass's moves at the highest saddle lead, without the guest, to a state 0.39 eV lower in r²SCAN. That energy counts from the lower glass, and the values that rest on it are unsure by as much.", "In cell 2, at the lowest site one of the host's N atoms has moved 2.9 Å, to another place. The search can miss lower sites of that sort, and the way to this one wasn't calculated."]}, "run_times": ["r²SCAN relaxation of the glass alone, in VASP, 3 runs (112 atoms): 391 to 497 s each on 16 vCPUs (AMD EPYC).", "a map of the guest's sites and hops on the learned potential PET-MAD-S 1.6, 3 runs (113 atoms): 5,559 to 9,577 s each on 32 vCPUs (AMD EPYC).", "r²SCAN single points, relaxations and vibrations at the guest's sites, in VASP, 7 runs (113 atoms): 408 to 4,786 s each on 32 vCPUs (AMD EPYC, Intel Xeon).", "final r²SCAN single point without spin, in VASP, 14 runs (112 to 113 atoms): 600 to 1,131 s each on 32 vCPUs (AMD EPYC, Intel Xeon).", "final r²SCAN single point with spin, in VASP, 3 runs (112 atoms): 1,306 to 1,982 s each on 32 vCPUs (AMD EPYC, Intel Xeon).", "r²SCAN single points with and without spin, in VASP, 11 runs (112 to 113 atoms): 329 to 675 s each on 16 vCPUs (AMD EPYC, Intel Xeon).", "final PBEsol single point without spin, in VASP, 14 runs (112 to 113 atoms): 234 to 422 s each on 32 vCPUs (AMD EPYC, Intel Xeon).", "final RPBE single point without spin, in VASP, 14 runs (112 to 113 atoms): 288 to 652 s each on 32 vCPUs (AMD EPYC, Intel Xeon).", "r²SCAN relaxation of the glass with its guest taken out, in VASP, 14 runs (112 atoms): 501 to 948 s each on 16 vCPUs (AMD EPYC, Intel Xeon).", "r²SCAN single points, saddles and vibrations along the guest's chains of hops, in VASP, 3 runs (113 atoms): 6,884 to 13,118 s each on 32 vCPUs (AMD EPYC, Intel Xeon).", "the guest in the host's atoms' places, on the learned potential PET-MAD-S 1.6, 3 runs (113 atoms): 1,717 to 3,024 s each on 32 vCPUs (AMD EPYC).", "r²SCAN single points of the guest's gas or crystal, in VASP (12 atoms): 258 s on 16 vCPUs (AMD EPYC).", "PBEsol single points of the guest's gas or crystal, in VASP (12 atoms): 180 s on 16 vCPUs (AMD EPYC).", "RPBE single points of the guest's gas or crystal, in VASP (12 atoms): 163 s on 16 vCPUs (AMD EPYC)."]}